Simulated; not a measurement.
{"formula": "Rb2SrPuO4", "space_group": "P2/m", "property": "altermagnetism and spin splitting", "method": {"name": "r²SCAN+U (U = 1 eV on Pu)", "program": "dft", "known_error": "Its classing of a given order agreed with a second analysis for all 137 antiferromagnets in our tests, so it is as sure as the calculated order and structure."}, "notes": ["These values belong to the calculated collinear order, which may well not be the real one, and another order would have others.", "The values leave out spin–orbit coupling.", "The remaining notes are on the crystal's structure and ground state.", "The moments on plutonium are the spins alone, without the orbital moment, which opposes the spin and is usually as large or larger. The real moments on plutonium, and their order, may be quite different, or they may vanish.", "With spin–orbit coupling a gap in r²SCAN+U is usually too narrow, so it needn't be nearer the real one than the gap without.", "r²SCAN+U can choose the wrong magnetic order, or give one to a crystal that really has none."], "structure": {"cell": {"a": 6.3, "b": 3.632, "c": 6.838, "beta": 108.2}, "sites": [["Rb", "1a", 0, 0, 0], ["Rb", "1e", 0.5, 0.5, 0], ["Sr", "1f", 0, 0.5, 0.5], ["Pu", "1g", 0.5, 0, 0.5], ["O", "2m", 0.2668, 0, 0.6781], ["O", "2n", 0.2946, 0.5, 0.318]], "relaxed_in": "r²SCAN+U (U = 1 eV on Pu)", "starting_structure": "a calculated one from the Alexandria database"}, "values": {"is_altermagnet": false, "largest_spin_moment_within_a_sphere_μB": 3.55}, "ground_state": {"method": "r²SCAN+U", "program": "dft", "energy_above_hull_meV_per_atom": 0, "magnetic_order": "antiferromagnetic"}, "notes_on_the_results": {"notes": ["In the calculated order, spins are opposed in all of the Pu–Pu pairs at 3.63 Å. The real crystal's pattern can be another.", "It isn't an altermagnet, since a translation takes one spin's atoms to the other's, which makes the two spins' bands the same at every k-point. None of the orders that were searched is one."]}}